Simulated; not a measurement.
{"formula": "TaNbSb4", "space_group": "Cm", "property": "relaxed structure and formation energy", "method": {"name": "r²SCAN", "program": "dft", "known_error": "On compounds other than oxides and halides in our tests, it missed measured formation enthalpies by 0.06 eV per atom and volumes by 1.6% on average. Its competing phases and elements may have used any of our builds. Put on one zero, their energies agreed within 0.13 meV per atom in nine of ten, but about one magnetic run in fifty ended in another state."}, "notes": ["A learned potential took the relaxation's first steps, and DFT finished it. No distortion of lower symmetry was looked for, except any that an order of spins or orbitals brings, so the crystal may be unstable against one.", "The values with spin–orbit coupling rest on a further run, with no atom moved. All the others leave it out.", "The hull is built from a list of measured and predicted phases of these elements, in the same method. Most of those were relaxed by a learned potential and then loosely by DFT, which in a few left the potential's cell as it was.", "In our tests the cohesive energies of 22 transition metals missed by 0.4 eV per atom on average, and a compound carries its elements' errors in proportion.", "The states at the Fermi level are averaged over about 0.1 eV.", "A label such as Sb1 counts that element's sites, in the structure's order.", "The formation energy is relative to bcc Ta, bcc Nb and rhombohedral Sb.", "Our list of phases has no other structure of this formula, so none was compared."], "structure": {"cell": {"a": 10.278, "b": 3.683, "c": 8.379, "beta": 120.27}, "sites": [["Ta", "2a", 0, 0, 0], ["Nb", "2a", 0.303, 0, 0.3801], ["Sb", "2a", 0.0031, 0, 0.6558], ["Sb", "2a", 0.3003, 0, 0.7257], ["Sb", "2a", 0.5562, 0, 0.2995], ["Sb", "2a", 0.7469, 0, 0.0803]], "relaxed_in": "r²SCAN", "before_relaxation": {"source": "a calculated one from the Open Quantum Materials Database", "space_group": "Cm", "cell": {"a": 10.353, "b": 3.679, "c": 8.402, "beta": 120.24}, "sites": [["Ta", "2a", 0, 0, 0], ["Nb", "2a", 0.3021, 0, 0.3786], ["Sb", "2a", 0.0025, 0, 0.6545], ["Sb", "2a", 0.2995, 0, 0.7248], ["Sb", "2a", 0.5561, 0, 0.3017], ["Sb", "2a", 0.7461, 0, 0.0768]]}}, "values": {"formation_energy_eV_per_atom": -0.25, "energy_above_hull_meV_per_atom": 0, "cohesive_energy_eV_per_atom": 4.34, "band_gap_eV": 0.0, "states_at_fermi_level_per_eV_per_atom": 0.11, "unenhanced_sommerfeld_coefficient_mJ_per_K2_per_mol_of_atoms": 0.27, "density_g_per_cm3": 9.23, "volume_Å3_per_atom": 22.82, "magnetic_order": "none", "formation_energy_with_spin_orbit_eV_per_atom": -0.249, "band_gap_with_spin_orbit_eV": 0.0, "states_at_fermi_level_with_spin_orbit_per_eV_per_atom": 0.12, "dimensions_of_bonding": 3, "is_polar": true, "nearest_neighbours_Å": {"Sb–Sb": 2.8, "Ta–Sb": 2.85, "Nb–Sb": 2.86}, "neighbours": {"Ta": "8 Sb at 2.85 to 3.00 Å, 1 Nb at 3.14 Å and 2 Ta at 3.68 Å", "Nb": "8 Sb at 2.86 to 3.00 Å and 1 Ta at 3.14 Å", "Sb1": "3 Sb (1 at 2.80 and 2 at 3.05 Å), 2 Nb at 2.86 Å and 1 Ta at 2.90 Å", "Sb2": "3 Sb (1 at 2.80 and 2 at 3.05 Å), 2 Ta at 2.85 Å and 1 Nb at 2.91 Å", "Sb3": "3 Nb (2 at 2.92 and 1 at 3.00 Å), 2 Ta at 2.93 Å and 3 Sb (1 at 3.29 and 2 at 3.31 Å)", "Sb4": "3 Ta (2 at 2.93 and 1 at 3.00 Å), 2 Nb at 2.93 Å and 3 Sb (1 at 3.29 and 2 at 3.31 Å)"}, "shortest_distances_of_other_pairs_Å": {"Nb–Nb": 3.68}, "lowest_mixture_of_other_formulas": [{"formula": "NbSb2", "space_group": "C2/m", "share_of_atoms": 0.5, "formation_energy_eV_per_atom": -0.319, "structure_is_from": "the Materials Project"}, {"formula": "TaSb2", "space_group": "C2/m", "share_of_atoms": 0.5, "formation_energy_eV_per_atom": -0.18, "structure_is_from": "the Materials Project"}], "energy_above_that_mixture_meV_per_atom": 0}, "notes_on_the_results": {"notes": ["The relaxed crystal is itself among the listed phases, one from OQMD.", "No lower state came from starting with parallel spins.", "It has no gap, as the valence and conduction bands overlap, by at least 0.30 eV.", "With spin–orbit coupling it has no gap, as the valence and conduction bands overlap by at least 0.31 eV. Without it there is none, as they overlap by at least 0.30 eV. The two overlaps come from different k-points, so a change in them needn't all be the coupling's."]}, "run_times": {"relaxation_and_ground_state": ["The learned potential PET-MAD, first guess at the structure, which DFT may not use (6 atoms): 12 s on 4 vCPUs (AMD EPYC).", "r²SCAN single point, 5 runs (6 atoms): from 13 s (240 k-points, light settings) to 31 s (756 k-points) on 4 vCPUs (AMD EPYC), summing to 1.7 min.", "r²SCAN relaxation (6 atoms, 144 k-points, 8 steps): 24 s on 4 vCPUs (AMD EPYC).", "r²SCAN relaxation (6 atoms, 300 k-points, 5 steps): 10 s on 16 vCPUs (AMD EPYC).", "r²SCAN single point with band energies, 2 runs (6 atoms, 384 k-points): 15 s (bands at 482 k-points) and 30 s (bands at 1,584 k-points) on 16 vCPUs (AMD EPYC).", "r²SCAN single point with band energies, 2 runs (6 atoms, 384 k-points): 22 s (bands at 30 k-points) and 24 s (bands at 50 k-points) on 4 vCPUs (AMD EPYC).", "r²SCAN single point with density of states (6 atoms, 144 k-points, 1,152-point k-mesh for the density of states): 11 s on 16 vCPUs (AMD EPYC).", "r²SCAN+SOC single point with density of states (6 atoms, 144 k-points, 1,152-point k-mesh for the density of states): 32 s on 16 vCPUs (AMD EPYC).", "r²SCAN+SOC single point with band energies (6 atoms, 144 k-points, bands at 12 k-points): 11 s on 16 vCPUs (AMD EPYC).", "Together these used 41 vCPU-minutes."]}}